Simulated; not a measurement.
{"material": "amorphous Si₇₉Sr₁₄Ba₇ oxynitride with 15% N", "family": "silicate glasses and oxynitrides", "design": {"base": "Si", "second": "Sr", "second_percent": 14, "third": "Ba", "third_percent": 7, "fourth": null, "fourth_percent": 0, "nitrogen": 15}, "nominal_atomic_percent": {"Ba": 2.63, "N": 9.37, "O": 53.11, "Si": 29.64, "Sr": 5.25}, "method": "One cell of this glass, which learned potentials quenched from the melt and DFT then relaxed. One cell's values scatter about the glass's. Springs kept the hot anions from pairing. So fast a quench leaves more disorder than a real glass has, and the composition may really crystallise or unmix. VASP then calculated the cells in r²SCAN+rVV10 at one k-point, without spin. A cell counts as relaxed if no force is over 0.15 eV/Å. A learned potential proposes how the ions follow a strain or a field, and directions in which it slides are pinned. That can leave one cell's modulus a fifth too high. The moduli are Voigt's averages, an upper bound. Neighbours are counted within 1.32 times the cation's usual distance to its three nearest anions, and their means are over the cations. The mean bond length averages each kind of bond's median. The formation energy is from the elements' crystals and molecules, whose runs had their own cutoff and k-meshes, with no correction. The electrons' responses are plain r²SCAN's. The spectrum is of independent electrons on a finer mesh, with the empty bands raised by HSE06's shift. Tauc's line is fitted where α is 30,000 to 200,000 per cm, and no gap is given where it ends well below the cells' lowest transitions. The index is at 633 nm, from ε∞ in a finite field, with that spectrum's dispersion.", "check_against_measurements": {"summary": "Against measurements on dense films and bulk glasses of oxides and oxynitrides, this method's mean error, and its root-mean-square error in a change, were: density 1% low and 5% (45 cases); Young's modulus 18% low and 21% (29 cases); index 1% high and 3% (34 cases); dielectric constant κ 3% low and 37% (76 cases); Tauc gap 13% low and 23% (31 cases, and 1 with no value). Over amorphous materials of all sorts, they were 1% high and 2% for 50 bond lengths, and 1% high and 13% for 53 coordination numbers. No formation energy or thermal conductivity was compared.", "properties": {"density": {"bar": "met", "least_change_taken_as_resolved": "12%"}, "Young's modulus": {"bar": "missed, with an error in a change of 21% (23% among films), against a bar of 11% and 64% for predicting no change", "least_change_taken_as_resolved": "26%"}, "refractive index": {"bar": "missed, with an error in a change of 4.1% among films, against a bar of 3.5% and 19% for predicting no change", "least_change_taken_as_resolved": "7%"}, "dielectric constant κ": {"bar": "missed, with an error in a change of 37% (45% among films), against a bar of 15% and 90% for predicting no change", "least_change_taken_as_resolved": "57%"}, "Tauc gap": {"bar": "missed, with an error in a change of 23%, against a bar of 9% and 39% for predicting no change", "least_change_taken_as_resolved": "26%"}, "mean bond length": {"bar": "missed, with an error in a change of 2.7% among films, against a bar of 2% and 22% for predicting no change", "least_change_taken_as_resolved": "4%"}, "mean coordination number": {"bar": "missed, with an error in a change of 13% (15% among films), against a bar of 10% and 69% for predicting no change", "least_change_taken_as_resolved": "17%"}}}, "atoms_in_the_cell": {"Ba": 2, "N": 10, "O": 55, "Si": 31, "Sr": 6}, "density_g_per_cm3": 2.933, "youngs_modulus_gpa": 89.512, "mean_coordination": 4.513, "mean_bond_length_angstrom": 1.945, "formation_energy_ev_per_atom": -2.756, "static_dielectric_constant": 6.42, "refractive_index": 1.607, "tauc_gap_ev": 5.74, "bulk_modulus_gpa": 49.557, "shear_modulus_gpa": 37.329, "electronic_dielectric_constant": 2.539, "hse06_gap_between_levels_at_gamma_ev": 4.846, "failures": [], "structure_from_the_learned_potential": {"cubic_cell_side_angstrom": 11.521, "positions_angstrom": {"Ba": [[7.982, 7.812, 5.558], [1.586, 0.964, 5.101]], "N": [[7.859, 3.349, 0.701], [10.997, 9.949, 2.069], [4.593, 1.059, 9.295], [8.339, 2.791, 3.417], [6.322, 10.189, 4.249], [1.118, 7.194, 7.25], [8.662, 6.079, 0.601], [8.387, 9.528, 7.833], [1.111, 4.054, 4.752], [10.386, 4.729, 2.874]], "O": [[11.221, 5.743, 0.446], [2.427, 5.636, 11.294], [3.002, 3.091, 10.226], [1.267, 9.928, 4.287], [3.668, 7.404, 7.797], [6.011, 10.857, 7.878], [1.322, 10.828, 8.088], [10.677, 0.268, 9.279], [5.06, 5.601, 9.125], [8.166, 5.289, 4.627], [3.868, 4.686, 4.128], [3.912, 11.036, 5.216], [3.38, 2.815, 5.876], [8.365, 9.032, 2.771], [10.265, 7.323, 2.446], [8.744, 7.633, 9.778], [6.169, 6.935, 7.141], [1.171, 0.37, 2.567], [4.391, 8.917, 0.544], [6.875, 8.139, 0.11], [0.452, 2.516, 6.932], [1.496, 5.315, 2.37], [9.881, 7.326, 7.448], [0.867, 2.861, 2.255], [8.272, 0.13, 2.83], [7.412, 4.934, 9.918], [7.502, 0.401, 9.353], [10.086, 3.507, 5.227], [2.39, 5.193, 8.723], [9.717, 4.09, 10.532], [10.73, 10.934, 6.666], [9.441, 8.722, 0.408], [5.521, 3.345, 10.422], [10.827, 9.248, 8.927], [3.937, 4.709, 1.508], [6.178, 3.593, 7.789], [3.056, 7.191, 1.827], [5.327, 8.172, 9.554], [2.058, 9.606, 1.634], [0.4, 1.093, 0.089], [4.044, 9.042, 3.324], [8.25, 0.477, 6.75], [8.894, 10.186, 4.912], [11.079, 4.999, 7.022], [6.076, 4.064, 2.877], [0.71, 3.967, 10.263], [11.135, 6.162, 9.368], [10.262, 1.464, 2.011], [3.969, 2.421, 2.858], [6.29, 1.642, 1.974], [4.192, 1.502, 0.417], [5.837, 10.445, 10.652], [3.043, 5.422, 6.289], [9.996, 0.938, 4.666], [4.41, 11.397, 2.577]], "Si": [[9.458, 11.404, 5.799], [5.176, 7.049, 8.386], [9.231, 1.35, 3.266], [8.269, 4.608, 11.264], [4.466, 3.96, 2.815], [0.347, 1.439, 1.645], [11.032, 5.044, 10.511], [9.812, 8.84, 2.026], [4.721, 1.293, 1.929], [5.589, 8.877, 10.98], [11.239, 10.716, 8.216], [10.098, 5.933, 1.64], [5.834, 11.494, 9.426], [11.248, 6.439, 7.733], [0.947, 10.228, 2.766], [7.807, 10.318, 3.632], [8.379, 7.612, 11.347], [3.44, 8.747, 1.854], [2.476, 6.305, 7.542], [4.385, 2.208, 10.48], [0.538, 4.233, 3.088], [6.067, 4.312, 9.223], [7.687, 10.98, 7.938], [2.25, 4.525, 10.152], [7.168, 3.016, 2.155], [11.446, 3.746, 6.071], [4.728, 10.447, 3.928], [2.781, 4.175, 5.285], [9.396, 8.47, 8.547], [2.686, 5.725, 1.371], [9.174, 4.188, 4.062]], "Sr": [[1.205, 1.662, 9.113], [2.329, 9.244, 6.326], [9.257, 1.513, 10.956], [6.007, 4.887, 5.781], [5.111, 1.374, 6.74], [0.235, 10.022, 11.215]]}}, "structure_relaxed_by_dft": {"cubic_cell_side_angstrom": 11.506, "positions_angstrom": {"Ba": [[7.993, 7.792, 5.548], [1.582, 0.977, 5.086]], "N": [[7.864, 3.332, 0.704], [10.976, 9.964, 2.065], [4.563, 1.05, 9.256], [8.314, 2.778, 3.427], [6.324, 10.189, 4.272], [1.111, 7.198, 7.258], [8.65, 6.073, 0.607], [8.382, 9.518, 7.796], [1.1, 4.056, 4.755], [10.364, 4.72, 2.881]], "O": [[11.208, 5.719, 0.454], [2.412, 5.644, 11.272], [3.001, 3.09, 10.216], [1.264, 9.928, 4.294], [3.664, 7.397, 7.801], [5.999, 10.833, 7.847], [1.329, 10.804, 8.098], [10.659, 0.268, 9.268], [5.041, 5.583, 9.129], [8.136, 5.286, 4.617], [3.847, 4.682, 4.11], [3.9, 11.036, 5.211], [3.382, 2.821, 5.87], [8.351, 9.014, 2.759], [10.265, 7.317, 2.444], [8.703, 7.626, 9.762], [6.17, 6.92, 7.15], [1.184, 0.374, 2.558], [4.391, 8.923, 0.555], [6.872, 8.144, 0.133], [0.447, 2.508, 6.934], [1.491, 5.325, 2.375], [9.856, 7.314, 7.442], [0.882, 2.871, 2.256], [8.269, 0.129, 2.818], [7.396, 4.934, 9.914], [7.489, 0.403, 9.322], [10.065, 3.499, 5.227], [2.386, 5.17, 8.694], [9.7, 4.084, 10.515], [10.733, 10.919, 6.657], [9.443, 8.711, 0.402], [5.525, 3.317, 10.416], [10.802, 9.235, 8.932], [3.921, 4.689, 1.49], [6.17, 3.58, 7.784], [3.068, 7.181, 1.824], [5.321, 8.157, 9.561], [2.059, 9.594, 1.647], [0.412, 1.104, 0.084], [4.051, 9.022, 3.337], [8.244, 0.48, 6.718], [8.908, 10.165, 4.89], [11.06, 4.996, 7.018], [6.063, 4.057, 2.867], [0.708, 3.957, 10.243], [11.114, 6.163, 9.364], [10.261, 1.481, 2.009], [3.958, 2.406, 2.853], [6.276, 1.632, 1.971], [4.178, 1.479, 0.406], [5.838, 10.439, 10.627], [3.046, 5.434, 6.272], [10.01, 0.936, 4.651], [4.407, 11.365, 2.572]], "Si": [[9.463, 11.387, 5.782], [5.166, 7.037, 8.393], [9.227, 1.349, 3.259], [8.256, 4.6, 11.255], [4.451, 3.949, 2.804], [0.362, 1.451, 1.646], [11.015, 5.034, 10.497], [9.807, 8.833, 2.022], [4.707, 1.278, 1.919], [5.59, 8.877, 10.978], [11.225, 10.695, 8.21], [10.082, 5.921, 1.646], [5.815, 11.481, 9.393], [11.228, 6.437, 7.729], [0.944, 10.221, 2.769], [7.803, 10.303, 3.623], [8.369, 7.604, 11.34], [3.443, 8.738, 1.863], [2.467, 6.303, 7.532], [4.373, 2.192, 10.457], [0.532, 4.241, 3.093], [6.058, 4.299, 9.221], [7.675, 10.968, 7.907], [2.247, 4.522, 10.133], [7.157, 3.004, 2.15], [11.423, 3.741, 6.072], [4.728, 10.436, 3.933], [2.77, 4.181, 5.278], [9.371, 8.459, 8.539], [2.678, 5.72, 1.366], [9.15, 4.179, 4.065]], "Sr": [[1.205, 1.662, 9.101], [2.342, 9.237, 6.332], [9.262, 1.505, 10.941], [5.981, 4.888, 5.789], [5.117, 1.354, 6.677], [0.261, 10.028, 11.195]]}}, "run_times": ["melt and quench on the learned potential PET-MAD-S 1.6 (with VASP's single points, to correct its pressure), 6 runs (96 to 104 atoms): 5,209 to 8,761 s each on 4 vCPUs (AMD EPYC, Intel Xeon).", "r²SCAN+rVV10 relaxation in VASP, 6 runs (96 to 104 atoms): 318 to 802 s each on 16 vCPUs (AMD EPYC, Intel Xeon).", "r²SCAN response to a field in VASP, 4 runs (96 to 104 atoms): 1,364 to 3,123 s each on 16 vCPUs (AMD EPYC, Intel Xeon).", "r²SCAN+rVV10 force constants in VASP, 4 runs (96 to 104 atoms): 475 to 1,116 s each on 16 vCPUs (AMD EPYC, Intel Xeon).", "r²SCAN+rVV10 elastic constants in VASP, 6 runs (96 to 104 atoms): 668 to 1,673 s each on 16 vCPUs (AMD EPYC, Intel Xeon).", "HSE06 levels in VASP, 4 runs (96 to 104 atoms): 243 to 401 s each on 16 vCPUs (AMD EPYC, Intel Xeon).", "r²SCAN optical spectrum in VASP, 4 runs (96 to 104 atoms): 637 to 969 s each on 16 vCPUs (AMD EPYC, Intel Xeon)."]}